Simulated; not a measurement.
{"formula": "Zn2MoO4(SeO3)", "space_group": "P2_1", "property": "relaxed structure and ground state", "method": {"name": "B3LYP", "program": "dft", "in_general": "The crystal is relaxed with density functional theory in a plane-wave PAW code, using B3LYP, a hybrid functional that was fitted to molecules, with a fifth of exact exchange, with spin. DFT starts from a learned potential's guess (PET-MAD or PET-OMat) where that lies near the starting structure, and from the starting structure too where the guess goes far. A few collinear magnetic orders are tried wherever a moment survives, and the relaxation keeps the starting symmetry unless such an order lowers it. All this is at 0 K, for perfectly ordered crystals, without zero-point energy, spin–orbit coupling, a Hubbard U or long-range dispersion forces. Here r²SCAN relaxes each crystal first and searches its magnetic orders. B3LYP then relaxes it again on a coarser k-mesh, and its energy is corrected to the usual mesh by the change that r²SCAN shows between the two. In HSE06, where we tested it, that leaves an error of about 2 meV per atom in an insulator, and up to 20 in a metal. Where both functionals give a crystal no moments and a gap of over 0.15 eV, and r²SCAN shows that the coarser mesh displaces its structure, that is corrected in the same way."}, "structure": {"cell": {"a": 5.297, "b": 9.262, "c": 7.389, "beta": 92.2}, "sites": [["Zn", "2a", 0.1036, 0, 0.3157], ["Zn", "2a", 0.4028, 0.1925, 0.9792], ["Mo", "2a", 0.4105, 0.675, 0.479], ["Se", "2a", 0.0813, 0.8915, 0.9116], ["O", "2a", 0.1236, 0.3299, 0.9343], ["O", "2a", 0.2916, 0.7567, 0.8903], ["O", "2a", 0.1999, 0.5448, 0.5608], ["O", "2a", 0.2701, 0.8471, 0.4619], ["O", "2a", 0.2331, 1.0098, 0.0651], ["O", "2a", 0.3124, 0.1778, 0.3801], ["O", "2a", 0.5056, 0.1234, 0.7405]], "relaxed_in": "B3LYP", "starting_structure": "a measured one from the Crystallography Open Database", "before_relaxation": {"space_group": "P2_1", "cell": {"a": 5.181, "b": 8.324, "c": 7.154, "beta": 98.41}, "sites": [["Zn", "2a", 0.0326, 0, 0.2727], ["Zn", "2a", 0.4387, 0.1808, 0.9939], ["Mo", "2a", 0.4259, 0.6681, 0.4849], ["Se", "2a", 0.0429, 0.8792, 0.8822], ["O", "2a", 0.1622, 0.3446, 0.9532], ["O", "2a", 0.2018, 0.6987, 0.8757], ["O", "2a", 0.2207, 0.5145, 0.5447], ["O", "2a", 0.2507, 0.8475, 0.4551], ["O", "2a", 0.2667, 0.9731, 0.0444], ["O", "2a", 0.304, 0.1872, 0.3297], ["O", "2a", 0.4735, 0.1173, 0.7305]]}}, "values": {"volume_Å3_per_atom": 16.47, "density_g_per_cm3": 3.83, "formation_energy_eV_per_atom": -1.636, "band_gap_eV": 5.66, "least_direct_gap_eV": 5.66, "magnetic_order": "none"}, "measured": ["Measured at 293 K: a = 5.181 Å, b = 8.324 Å, c = 7.154 Å and β = 98.41° (Nguyen et al., Inorganic Chemistry, 2011; COD 4325286). The relaxed volume is 18.7% larger. In the measured cell, the relaxed fractional coordinates put the farthest atom 0.60 Å from its measured place. One Zn atom's 6 nearest O in the measured crystal lie at a mean of 2.12 Å, and in the relaxed one the same atoms lie at a mean of 2.35 Å. Either the calculation or the measurement may be at fault, since published coordinates are often much less sure than the cell."], "notes_on_the_results": {"notes": ["Relaxed Zn₂MoO₄(SeO₃): space group P2_1, 22 atoms in the primitive cell, 16.47 Å³ per atom, 3.83 g/cm³", "Neighbours: Zn1 has 5 O (4 at 1.92 to 2.03 and 1 at 2.68 Å). Zn2 has 4 O (1 at 1.95, 2 at 1.97 and 1 at 2.03 Å) [ZnO₄ tetrahedron, angles 99 to 119°]. Mo has 4 O (2 at 1.76 and 2 at 1.77 Å) [MoO₄ tetrahedron]. Se has 3 O (1 at 1.68, 1 at 1.70 and 1 at 1.75 Å) [SeO₃ trigonal pyramid]. O1 has 1 Se at 1.70 Å and 2 Zn at 1.97 and 2.68 Å. O2 has 1 Se at 1.68 Å and 1 Zn at 1.95 Å (Se–O–Zn 136°). O3, O4, O6 and O7 have 1 Mo at 1.76 to 1.77 Å and 1 Zn at 1.92 to 2.03 Å (Mo–O–Zn 124 to 150°). O5 has 1 Se at 1.75 Å and 2 Zn at 2.00 and 2.03 Å. The shortest Zn–Mo distance is 3.35 Å and Zn–Zn 3.49 Å.", "Formation energy: −1.636 eV per atom, from hcp Zn (space group P6_3/mmc), bcc Mo (space group Im-3m), trigonal Se (space group P3_121) and O₂ molecules.", "Magnetism: no moments.", "r²SCAN had relaxed the crystal to 13.91 Å³ per atom.", "Band gap (B3LYP): 5.66 eV, direct, at Γ. On this structure r²SCAN's gap is 4.29 eV, and direct."]}, "run_times": {"this_calculation": ["The learned potential PET-MAD, first guess at the structure, which DFT may not use (22 atoms): 18 s on 4 vCPUs (AMD EPYC).", "r²SCAN single point, 2 runs (22 atoms): 12 s (12 k-points) and 33 s (36 k-points, spin-polarised) on 4 vCPUs (AMD EPYC).", "r²SCAN single point, 2 runs (22 atoms): 12 s (126 k-points) and 18 s (96 k-points) on 16 vCPUs.", "r²SCAN relaxation (22 atoms, 36 k-points, 6 steps): 14 s on 16 vCPUs (AMD EPYC).", "B3LYP relaxation, 2 runs (22 atoms, 12 k-points): 23 s (2 steps) and 2.8 min (13 steps) on 16 vCPUs (AMD EPYC).", "r²SCAN single point with band energies (22 atoms, 24 k-points, bands at 76 k-points): 18 s on 16 vCPUs (AMD EPYC).", "r²SCAN single point with band energies (22 atoms, 24 k-points, bands at 5 k-points): 14 s on 4 vCPUs (AMD EPYC).", "B3LYP single point with band energies (22 atoms, 12 k-points, bands at 2 k-points): 20 s on 16 vCPUs (AMD EPYC).", "Together these used 78 vCPU-minutes."]}}